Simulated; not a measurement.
{"formula": "NpAsS", "space_group": "P2_1/m", "property": "Mössbauer parameters", "of": {"nucleus": "237Np"}, "method": {"name": "r²SCAN", "program": "dft", "known_error": "In our tests its isomer shifts missed 6 measured ones by 6 mm/s on average, of a range of 92."}, "notes": ["The parameters are for atoms at rest. They are calculated with harder PAW data than usual. Velocities are for the γ ray of 59.54 keV. The coupling is eQVzz, for the ground level's tabulated quadrupole moment Q of +3886 mb (Stone, IAEA, INDC(NDS)-0833, 2021).", "The isomer shift is against NpAl₂, from the density at the nucleus by a straight line that is fitted to the measured shifts of 6 sites. So few sites, of which only one is in a metal, make the known error itself unsure. The one of Np(VI) was missed by 16 mm/s when it was left out of the fit. We haven't compared this nucleus's calculated couplings with measured ones.", "Spin–orbit coupling is left out, which can move the gradients at and beside Np. In our tests it moved some heavy elements' by next to nothing, and Bi's in Bi₂Se₃ by over half.", "The gradients are those of the magnetic state, whose order, uneven filling of the orbitals or slight distortion can give a site a gradient or an asymmetry that the structure's symmetry forbids.", "The remaining notes are on the crystal's structure and ground state.", "A partly filled 5f shell has several states in r²SCAN, and a calculation can end in one that is up to 0.1 eV per atom above the lowest, with another gap and another ranking of the magnetic orders. In our tests, r²SCAN's volumes for metals with moments on uranium, plutonium or americium ran from 6% too small to 15% too large. An order of the 5f electrons can distort a crystal far more here than it really does: in our tests it strained a cubic one by 3.5%.", "The ground state's moments on neptunium are the spins alone, without the orbital moments that spin–orbit coupling brings. The real moments on neptunium, and their order, may be quite different, and in many such metals they vanish.", "DFT can miss strong correlation in the 5f bands of neptunium, so the real states at the Fermi level may be quite different.", "r²SCAN can give a metal moments that are too large, or that the real one lacks, and can choose the wrong order."], "caution": "The crystal's structure or ground state is in some doubt; see the notes after the results.", "values": {"sites": {"Np": {"isomer_shift_mm_per_s": 23, "quadrupole_coupling_mm_per_s": null}}}, "structure": {"cell": {"a": 3.946, "b": 3.898, "c": 8.544, "beta": 90.72}, "sites": [["Np", "2e", 0.2397, 0.25, 0.29], ["As", "2e", 0.7108, 0.25, 0.005], ["S", "2e", 0.2545, 0.25, 0.6299]], "relaxed_in": "r²SCAN", "starting_structure": "a calculated one from the Materials Project"}, "ground_state": {"method": "r²SCAN", "program": "dft", "energy_above_hull_meV_per_atom": 0, "magnetic_order": "ferromagnetic", "kind_of_order_is_decided_in_this_method": false}, "notes_on_the_results": {"notes": ["At Np the calculation gives a quadrupole coupling eQVzz of +13.38 mm/s, from Vzz = +6.84 towards a neighbouring S and η = 0.21, with Vzz in 10²¹ V/m².", "No quadrupole coupling is given as a value, since the f shell may be partly filled, and this calculation can't be relied on for which of its orbitals are filled.", "No hyperfine field is given, since at Np it usually comes mostly from the 5f electrons' orbital moment, which needs spin–orbit coupling.", "The remaining notes are on the crystal's structure and ground state.", "The crystal's relaxation began in space group P4/nmm with 6 atoms in the primitive cell, and didn't keep that symmetry.", "The magnetic order is undecided, since the lowest states are too close to rank with confidence.", "Spin–orbit coupling takes the ground state's density of states at the Fermi level from 0.11 to 0.15 per eV per atom."]}, "run_times": {"this_property": ["r²SCAN single point with electric field gradients, 2 runs (12 atoms, spin-polarised, 800 eV cutoff): 4.5 min (336 k-points) and 7.8 min (720 k-points) on 16 vCPUs (AMD EPYC)."]}}